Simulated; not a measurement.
{"formula": "NaLi3BaB6O12", "space_group": "R-3", "property": "electric field gradients and quadrupole couplings", "method": {"name": "r²SCAN", "program": "dft", "known_error": "In our tests on 74 crystals, 83 quadrupole couplings of various elements lay typically 10% from the measured ones, and within 25% four times in five, though small ones can be far off."}, "notes": ["The gradients are for atoms at rest. Vzz is the tensor's principal value of largest size. A coupling is the size of eQVzz/h, for the isotope's tabulated quadrupole moment Q (Stone, IAEA, INDC(NDS)-0833, 2021). A site's number counts its element's sites in the structure's order.", "The remaining notes are on the crystal's structure and ground state.", "The gap in r²SCAN is typically 20 to 30% too narrow, by our tests."], "caution": "Some of these results are doubtful; see the notes after them.", "values": {"sites": {"Na": {"Vzz_1e21_V_per_m2": 1.26, "asymmetry": 0.0, "isotope": "23Na", "quadrupole_coupling_size_MHz": 3.17, "highest_NQR_line_MHz": 1.58}, "Li": {"Vzz_1e21_V_per_m2": 0.23, "asymmetry": 0.38, "isotope": "7Li", "quadrupole_coupling_size_MHz": 0.22, "highest_NQR_line_MHz": 0.112}, "Ba": {"Vzz_1e21_V_per_m2": 1.96, "asymmetry": 0.0, "isotope": "137Ba", "quadrupole_coupling_size_MHz": 11.2, "highest_NQR_line_MHz": 5.59}, "B1": {"Vzz_1e21_V_per_m2": 2.6, "asymmetry": 0.44, "Vzz_axis": "at 90° to its shortest bond (to O)", "isotope": "11B", "quadrupole_coupling_size_MHz": 2.55, "highest_NQR_line_MHz": 1.32}, "B2": {"Vzz_1e21_V_per_m2": -0.44, "asymmetry": 0.46, "Vzz_axis": "at 24° to its shortest bond (to O)", "isotope": "11B", "quadrupole_coupling_size_MHz": 0.434, "highest_NQR_line_MHz": 0.225}, "O1": {"Vzz_1e21_V_per_m2": -5.54, "asymmetry": 0.72, "isotope": "17O", "quadrupole_coupling_size_MHz": 3.43, "highest_NQR_line_MHz": 0.949}, "O2": {"Vzz_1e21_V_per_m2": 8.57, "asymmetry": 0.85, "isotope": "17O", "quadrupole_coupling_size_MHz": 5.31, "highest_NQR_line_MHz": 1.44}, "O3": {"Vzz_1e21_V_per_m2": 7.65, "asymmetry": 0.25, "isotope": "17O", "quadrupole_coupling_size_MHz": 4.74, "highest_NQR_line_MHz": 1.4}, "O4": {"Vzz_1e21_V_per_m2": 7.86, "asymmetry": 0.17, "isotope": "17O", "quadrupole_coupling_size_MHz": 4.86, "highest_NQR_line_MHz": 1.45}}}, "structure": {"cell": {"a": 9.433, "c": 18.661}, "sites": [["Na", "6c", 0, 0, 0.1684], ["Li", "18f", 0.0456, 0.2737, 0.0534], ["Ba", "6c", 0, 0, 0.3512], ["B", "18f", 0.0135, 0.6082, 0.4178], ["B", "18f", 0.0229, 0.4949, 0.1617], ["O", "18f", 0.0154, 0.5135, 0.3647], ["O", "18f", 0.0198, 0.7958, 0.5371], ["O", "18f", 0.0368, 0.7976, 0.1193], ["O", "18f", 0.0785, 0.4913, 0.8952]], "relaxed_in": "r²SCAN", "starting_structure": "a calculated one from the Materials Project"}, "ground_state": {"method": "r²SCAN", "program": "dft", "energy_above_hull_meV_per_atom": 0, "magnetic_order": "none"}, "notes_on_the_results": {"notes": ["By Löwdin's projections, B1's p orbital along the axis of Vzz holds 0.55 electrons, and the two across it 0.63 each on average; B2's p orbital along the axis of Vzz holds 0.60 electrons, and the two across it 0.58 each on average. These counts move charge from anions to cations, so they compare only between sites with like neighbours, and to about 0.03 electron. In our tests an imbalance of under 0.2 electron followed the gradient poorly.", "Where the asymmetry is near 1, Vzz's sign and axis say little."]}, "run_times": {"this_property": ["r²SCAN single point with electric field gradients (46 atoms, 80 k-points): 11 s on 16 vCPUs (AMD EPYC).", "r²SCAN single point (46 atoms, 80 k-points): 23 s on 16 vCPUs (AMD EPYC).", "Together these used 9.1 vCPU-minutes."]}}